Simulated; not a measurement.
{"formula": "AuIn2", "space_group": "C2/m", "property": "optical response and colour of a metal", "method": {"name": "r²SCAN", "program": "dft", "known_error": "In our tests on 21 metals, its reflectance near 633 nm missed the measured one by 4 percentage points in the median, but by 19 to 28 in copper, TiN and AuAl₂, and in an earlier test by 38 in VN."}, "notes": ["The spectrum is that of independent particles, without local fields or spin–orbit coupling. The free electrons' damping isn't calculated, but taken as 0.1 eV. The transitions between bands are smeared by 0.1 eV, and their lifetimes, which would smooth peaks and dips, are left out.", "A reflectance is a flat surface's at normal incidence, and the colour is that of its mirror reflection in daylight. They and ε are means over polarisations. The film is free-standing and has that mean ε, and the sunlight is AM1.5G. The sphere is far smaller than the wavelength, and a value for a range is a mean over photon energy.", "r²SCAN puts the filled d bands of Au too high, so any transitions from them begin too low, in a true metal by some tenths of an eV.", "The lowest plasmon is taken as the first energy at which ε₁ rises through zero with an ε₂ under 2, or under 5 if that zero is sharp. The strongest peak of energy loss can lie far higher. Over 8 eV ε₁ often grazes zero, so the plasmon can be many eV wide, and another zero could have counted. Its energy hasn't been tested against measurement."], "values": {"unscreened_plasma_energy_of_free_electrons_eV": 6.73, "least_unscreened_plasma_energy_over_polarisations_eV": 5.58, "polarisation_of_plasmon_and_onset": "in the direction in which the crystal conducts best", "lowest_plasmon_eV": 10.92, "interband_onset_eV": null, "reflectance_percent": {"450 nm": 76, "550 nm": 74, "633 nm": 72, "650 nm": 72}, "permittivity_at_633_nm": {"ε1": -18, "ε2": 31}, "interband_ε2": {"0.5 eV": 72, "0.75 eV": 47, "1 eV": 37, "1.25 eV": 33, "1.5 eV": 38, "2 eV": 30, "3 eV": 10, "5 eV": 3.1}, "plasmonic_quality_−ε1/ε2_at_633_nm": 0.59, "colour_CIELAB": {"L*": 89, "a*": -1, "b*": -2, "C*": 2}, "sunlight_absorbed_by_an_opaque_piece_percent": 25, "daylight_through_a_10_nm_film_percent": 13, "width_of_hyperbolic_range_eV": 0.0, "absorption_of_a_small_sphere_in_water_um2_per_um3": {"400 to 700 nm": 8.6, "700 to 1350 nm": 3.2}, "mean_interband_ε2_from_800_to_2500_nm": 43}, "structure": {"cell": {"a": 9.816, "b": 4.121, "c": 8.02, "beta": 121.69}, "sites": [["Au", "4i", 0.1518, 0, 0.1874], ["In", "4i", 0.163, 0, 0.5576], ["In", "4i", 0.4091, 0, 0.1188]], "relaxed_in": "r²SCAN", "starting_structure": "a calculated one from the Alexandria database"}, "ground_state": {"method": "r²SCAN", "program": "dft", "energy_above_hull_meV_per_atom": 87, "magnetic_order": "none"}, "notes_on_the_results": {"notes": ["The free electrons' plasma energy is 6.73 eV (7.3 along b, 7.2 at 20° from a and 5.6 at 52° from c). The plasmon is given for light polarised in the direction in which the crystal conducts best. With the transitions between bands, the lowest plasmon lies at 10.92 eV, where that polarisation's ε₁ rises through zero and ε₂, with the free electrons' part, is 1.1.", "For light polarised in the direction in which the crystal conducts best, the ε₂ of the transitions between bands is already over 1 at 0.3 eV, the lowest energy that is looked at, so no onset is given. A clear window, in which it stays under 1 just above the plasmon, is looked for only where the plasmon lies under 5 eV.", "At 633 nm, depending on the polarisation, the reflectance runs from 67 to 77%, a contrast of 9 points by the unrounded values.", "The absorption of a small sphere of it in water has no strong, clear peak between 0.5 and 5 eV, but rises to 172 μm² per μm³ by 5 eV. The sphere's plasmon needs ε₁ near −3.5 and a small ε₂.", "From 1.26 eV to 1.40 eV, ε₁ is negative for one polarisation and positive for another. But to count as hyperbolic it has to be larger in size than ε₂ in both, and no such range is 0.05 eV wide. Within that stretch it comes nearest at 1.32 eV, where ε is −21 + 34i along b and 1.4 + 44i at 59° from c.", "The remaining notes are on the crystal's structure and ground state.", "The crystal lies 87 meV per atom above another structure of this formula, a measured one (COD 9009001) in space group Fm-3m."]}, "run_times": {"this_property": ["r²SCAN single point with independent-particle optics (6 atoms, 450 k-points, 87 bands, k·p interpolation between the k-points): 2.4 min on 4 vCPUs (Intel Xeon)."]}}